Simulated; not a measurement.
{"formula": "ZrPd3Au3", "space_group": "P6_3/m", "property": "electric field gradients and quadrupole couplings", "method": {"name": "r²SCAN", "program": "our DFT code", "known_error": "These runs use's own PAW data, which differ from the ground state's."}, "notes": ["The gradients are for atoms at rest. Vzz is the tensor's principal value of largest size. A coupling is the size of eQVzz/h, for the isotope's tabulated quadrupole moment Q (Stone, IAEA, INDC(NDS)-0833, 2021).", "Spin–orbit coupling is left out, which can move the gradients at and beside Au. In our tests it moved some heavy elements' by next to nothing, and Bi's in Bi₂Se₃ by over half."], "caution": "Some of these results are doubtful; see the notes after them.", "structure": {"cell": {"a": 7.554, "c": 4.762}, "sites": [["Zr", "2c", "1/3", "2/3", 0.25], ["Pd", "6h", 0.052, 0.2438, 0.25], ["Au", "6h", 0.4662, 0.3706, 0.25]], "relaxed_in": "r²SCAN", "starting_structure": "a calculated one from the Alexandria database"}, "values": {"sites": {"Zr": {"Vzz_1e21_V_per_m2": 0.73, "asymmetry": 0.0, "isotope": "91Zr", "quadrupole_coupling_size_MHz": 3.1, "highest_NQR_line_MHz": 0.931}, "Pd": {"Vzz_1e21_V_per_m2": 5.51, "asymmetry": 0.32, "isotope": "105Pd", "quadrupole_coupling_size_MHz": 88.0, "highest_NQR_line_MHz": 25.9}, "Au": {"Vzz_1e21_V_per_m2": -9.16, "asymmetry": 0.4, "Vzz_axis": "at right angles to c", "isotope": "197Au", "quadrupole_coupling_size_MHz": 121, "highest_NQR_line_MHz": 62.1}}}, "ground_state": {"method": "r²SCAN", "program": "our DFT code", "energy_above_hull_meV_per_atom": 75, "magnetic_order": "none"}, "notes_on_the_results": {"notes": ["By Löwdin's projections in our DFT code, Au's d orbitals hold 9.63 electrons, and dxy + dx²−y² − (dxz + dyz)/2 − dz² is −0.04, with z along the axis of Vzz. These counts move charge from anions to cations, so they compare only between sites with like neighbours, and to about 0.03 electron. A positive imbalance makes Vzz more positive, but uneven p orbitals, which aren't counted, often outweigh it.", "The gradient at Pd is what is left of large parts that cancel. In our repeats of gradients over 0.3 × 10²¹ V/m² that passed our other checks, our DFT code's and VASP's sizes differed by over a quarter at 3 of 36 sites of Pd.", "The gradient at Au is less sure than the known error says. Those of linear gold(I) were 11 to 38% too small, and those of square-planar gold(III) up to 1.9 mm/s off, most of all where the measured one is near zero.", "At Zr and Pd, a coarser mesh of k-points may change the gradient by up to a quarter, or by 0.04 × 10²¹ V/m² where it is small."]}, "run_times": {"this_property": ["Our DFT code, r²SCAN single point with electric field gradients (14 atoms, 1,050 k-points): 68 s on 4 vCPUs (Intel Xeon).", "Our DFT code, r²SCAN single point with electric field gradients on a coarser k-mesh as a check (14 atoms, 539 k-points): 50 s on 4 vCPUs (Intel Xeon).", "Our DFT code, r²SCAN single point (14 atoms, 539 k-points): 18 s on 16 vCPUs (Intel Xeon).", "Together these used 13 vCPU-minutes."]}}